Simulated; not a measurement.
{"formula": "Na3Bi2CrSe6", "space_group": "C2/m", "property": "magnetic ground state among collinear orders", "method": {"name": "r²SCAN+rVV10", "program": "dft", "known_error": "On insulators without a U in our tests, it told rightly whether a magnet has a net moment or is an antiferromagnet in 124 of 135, missed measured ordered moments by 0.4 μB on average, and gave an order to 9 of 22 that really have none. Its competing phases and elements may have used any of our builds. Put on one zero, their energies agreed within 0.13 meV per atom in nine of ten, but about one magnetic run in fifty ended in another state."}, "notes": ["The moments are spins alone, and a site's is that within a sphere whose radius is about 0.4 of its atom's shortest bond.", "A label such as Se1 counts that element's sites, in the structure's order.", "The values with spin–orbit coupling rest on a further run, with no atom moved and the spins started along c. All the others leave it out.", "Without a U, the gap in r²SCAN+rVV10 of a compound with moments on an open d shell can be several times too narrow."], "caution": "Some of these results are doubtful; see the notes after them.", "values": {"magnetic_order": "ferromagnetic", "kind_of_order_is_decided_in_this_method": true, "net_moment_μB_per_formula_unit": 3.0, "magnetisation_T": 0.12, "site_moments_μB": {"Cr": 2.97, "Se1": -0.04, "Se2": -0.04}, "with_spin_orbit": {"sizes_of_spin_moments_μB": {"Cr": 2.97}, "net_spin_moment_μB_per_formula_unit": 2.99}, "without_it_on_the_same_k_points": {"sizes_of_spin_moments_μB": {"Cr": 2.97}, "net_spin_moment_μB_per_formula_unit": 3.0}, "list_of_orders": [{"order": "parallel spins", "energy_meV_per_magnetic_atom": 0}, {"order": "spins opposed in 1/3 of the Cr–Cr pairs at 7.03 Å and half at 7.27 Å", "energy_meV_per_magnetic_atom": 0.5}, {"order": "spins opposed in none of the Cr–Cr pairs at 7.03 Å and all at 7.27 Å", "energy_meV_per_magnetic_atom": 0.5}, {"order": "spins opposed in 2/3 of the Cr–Cr pairs at 7.03 Å and none at 7.27 Å", "energy_meV_per_magnetic_atom": 1.2}]}, "structure": {"cell": {"a": 7.022, "b": 12.175, "c": 7.274, "beta": 109.05}, "sites": [["Na", "2a", 0, 0, 0], ["Na", "4g", 0, 0.3234, 0], ["Bi", "4h", 0, 0.165, 0.5], ["Cr", "2d", 0, 0.5, 0.5], ["Se", "4i", 0.2786, 0, 0.7268], ["Se", "8j", 0.2257, 0.3503, 0.7272]], "relaxed_in": "r²SCAN+rVV10", "starting_structure": "a calculated one from the Alexandria database"}, "ground_state": {"method": "r²SCAN+rVV10", "program": "dft", "energy_above_hull_meV_per_atom": 37}, "notes_on_the_results": {"notes": ["By their coarse meshes of k-points, the list's energies can be several meV off.", "This is the lowest state found from eight collinear starts. The list's distances and energies, per Cr, are from rougher runs with fewer k-points, on the structure relaxed from parallel spins. With the full k-points, and relaxed only where that promised a gain, the best other state (spins opposed in none of the pairs at 7.03 Å and all at 7.27 Å) lies 0.6 meV per Cr higher. The list leaves out further states, from +1.9 up."]}}